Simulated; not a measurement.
{"formula": "AgSb2Se4", "space_group": "C2/m", "property": "relaxed structure and formation energy", "method": {"name": "r²SCAN+rVV10", "program": "dft"}, "notes": ["A learned potential took the relaxation's first steps, and DFT finished it. No distortion of lower symmetry was looked for, except any that an order of spins or orbitals brings, so the crystal may be unstable against one.", "The values with spin–orbit coupling rest on a further run, with no atom moved. All the others leave it out.", "The hull is built from a list of measured and predicted phases of these elements, in the same method. Most of those were relaxed by a learned potential and then loosely by DFT, which in a few left the potential's cell as it was.", "In our tests the cohesive energies of 22 transition metals missed by 0.4 eV per atom on average, and a compound carries its elements' errors in proportion.", "The states at the Fermi level are averaged over about 0.1 eV.", "A label such as Se1 counts that element's sites, in the structure's order.", "The formation energy is relative to fcc Ag, rhombohedral Sb and trigonal Se.", "Our list of phases has no other structure of this formula, so none was compared."], "structure": {"cell": {"a": 14.802, "b": 3.938, "c": 6.773, "beta": 114.29}, "sites": [["Ag", "2a", 0, 0, 0], ["Sb", "4i", 0.2596, 0, 0.2636], ["Se", "4i", 0.1234, 0, 0.4663], ["Se", "4i", 0.3781, 0, 0.028]], "relaxed_in": "r²SCAN+rVV10", "before_relaxation": {"source": "a calculated one from the Alexandria database", "space_group": "C2/m", "cell": {"a": 15.095, "b": 3.978, "c": 6.893, "beta": 113.17}, "sites": [["Ag", "2a", 0, 0, 0], ["Sb", "4i", 0.2557, 0, 0.2606], ["Se", "4i", 0.1294, 0, 0.4728], ["Se", "4i", 0.3779, 0, 0.0213]]}}, "values": {"formation_energy_eV_per_atom": -0.202, "energy_above_hull_meV_per_atom": 35, "cohesive_energy_eV_per_atom": 3.0, "band_gap_eV": 0.0, "states_at_fermi_level_per_eV_per_atom": 0.35, "unenhanced_sommerfeld_coefficient_mJ_per_K2_per_mol_of_atoms": 0.82, "density_g_per_cm3": 6.16, "volume_Å3_per_atom": 25.71, "magnetic_order": "none", "formation_energy_with_spin_orbit_eV_per_atom": -0.195, "band_gap_with_spin_orbit_eV": 0.0, "states_at_fermi_level_with_spin_orbit_per_eV_per_atom": 0.35, "dimensions_of_bonding": 3, "is_polar": false, "nearest_neighbours_Å": {"Ag–Se": 2.73, "Sb–Se": 2.76}, "neighbours": {"Ag": "6 Se (4 at 2.73 and 2 at 2.93 Å) [AgSe₆ octahedron, angles 86 to 94°]", "Sb": "6 Se at 2.76 to 2.94 Å [SbSe₆ octahedron, angles 84 to 93°]", "Se1": "3 Sb (2 at 2.76 and 1 at 2.87 Å) and 1 Ag at 2.93 Å", "Se2": "2 Ag at 2.73 Å and 3 Sb (1 at 2.81 and 2 at 2.94 Å)"}, "shortest_distances_of_other_pairs_Å": {"Ag–Sb": 3.51, "Sb–Sb": 3.87, "Ag–Ag": 3.94}, "lowest_mixture_of_other_formulas": [{"formula": "Sb2Se3", "space_group": "Pnma", "share_of_atoms": 0.476, "formation_energy_eV_per_atom": -0.289, "structure_is_from": "the Materials Project"}, {"formula": "AgSbSe2", "space_group": "C2/c", "share_of_atoms": 0.381, "formation_energy_eV_per_atom": -0.231, "structure_is_by_analogy": true}, {"formula": "AgSe2", "space_group": "Pa-3", "share_of_atoms": 0.143, "formation_energy_eV_per_atom": -0.088, "structure_is_by_analogy": true}], "energy_above_that_mixture_meV_per_atom": 35}, "notes_on_the_results": {"notes": ["Through its 6 Se, Ag shares faces with 2 Sb, edges with 2 Ag, and corners with 12 Sb. Through its 6 Se, Sb shares a face with 1 Ag, edges with 6 Sb, and corners with 6 Ag.", "The relaxed crystal is itself among the listed phases, one from Alexandria.", "No lower state came from starting with parallel spins."], "on_the_method": {"known_error": "On compounds with a large volume per atom in our tests, it missed measured formation enthalpies by 0.06 eV per atom and volumes by 1.7% on average. Its competing phases and elements may have used any of our builds. Put on one zero, their energies agreed within 0.13 meV per atom in nine of ten, but about one magnetic run in fifty ended in another state."}}, "run_times": {"relaxation_and_ground_state": ["The learned potential PET-MAD, first guess at the structure, which DFT may not use (7 atoms): 17 s on 4 vCPUs (AMD EPYC).", "r²SCAN+rVV10 single point, 2 runs (7 atoms): 10 s (200 k-points, light settings) and 13 s (48 k-points, spin-polarised) on 4 vCPUs (AMD EPYC).", "r²SCAN+rVV10 single point, 3 runs (7 atoms): from 7 s to 9 s (both of those: 200 k-points, spin-polarised, light settings) on 16 vCPUs (AMD EPYC), summing to 24 s.", "r²SCAN+rVV10 relaxation (7 atoms, 192 k-points, 8 steps): 16 s on 16 vCPUs (AMD EPYC).", "r²SCAN+rVV10 single point with band energies (7 atoms, 240 k-points, bands at 372 k-points): 13 s on 16 vCPUs (AMD EPYC).", "r²SCAN+rVV10 single point with density of states (7 atoms, 135 k-points, 1,080-point k-mesh for the density of states): 10 s on 16 vCPUs (AMD EPYC).", "r²SCAN+rVV10+SOC single point with density of states (7 atoms, 135 k-points, 1,080-point k-mesh for the density of states): 38 s on 16 vCPUs (AMD EPYC).", "Together these used 30 vCPU-minutes."]}}